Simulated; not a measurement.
{"formula": "CsTa3O6(SeO3)2", "space_group": "P-3m1", "property": "point defect", "of": {"defect": "interstitial Cs"}, "method": {"name": "r²SCAN supercell at one k-point, searched from several starting structures in PBEsol, corrected for its size, and set against HSE06's band edges", "program": "VASP 6.6.1, with our DFT code for the band edges and the permittivity, and pydefect 0.10.1 for the correction"}, "notes": ["Charges from +1 to −1 were calculated, in a supercell of 54 atoms whose images lie 9.6 Å apart. There, at one mean-value k-point, away from Γ, VASP relaxed seven defect structures with PBEsol, and then, with r²SCAN, the best at each charge that the defect held. A relaxation stops, often at its first step in the second functional, once it is predicted to gain under 4 meV more in the first or 8 meV in the second, and that gain is counted. One that runs out of steps may have up to 50 meV left. The size correction (after Kumagai and Oba) uses a static permittivity of 8 to 61 by axis.", "O₂ is taken as no richer than at 1000 K and 1 bar, and all else is at 0 K.", "The remaining notes are on the crystal's structure and ground state.", "In a wide-gap oxide of Ti, V, Nb, Ta, Mo or W, the gap in r²SCAN is typically 0 to 15% below the measured edge of absorption, by our tests."], "caution": "Some of these results are doubtful; see the notes after them.", "values": {"host_band_gap_eV": 4.14, "stable_charges": [1], "further_charges_may_be_stable": true, "transition_levels": [], "formation_energy_with_fermi_level_at_valence_band_top_eV": {"+1": 0.0}, "formation_energy_with_fermi_level_in_mid_gap_eV": 2.07, "growth_for_these_energies": {"favours_the_defect": "most", "chemical_potentials_from_elements_at_0_K_eV": {"Cs": -2.89}, "in_equilibrium_with": ["elemental Se", "solid Cs₂Se₂O₅ (structure by analogy)", "solid Cs₃Ta₅O₁₄ from the Materials Project"]}, "opposite_growth": {"chemical_potentials_from_elements_at_0_K_eV": {"Cs": -3.95}, "in_equilibrium_with": ["O₂ gas at 1000 K and 1 bar", "solid Ta₂O₃(SeO₃)₂ (structure by analogy)", "solid Ta₂O₅ (structure by analogy)"], "adds_to_formation_energy_eV": 1.06}}, "structure": {"cell": {"a": 5.549, "c": 10.662}, "sites": [["Cs", "1a", 0, 0, 0], ["Ta", "1b", 0, 0, 0.5], ["Ta", "2d", "1/3", "2/3", 0.3016], ["Se", "2d", "1/3", "2/3", 0.7501], ["O", "6i", 0.1658, 0.8342, 0.3918], ["O", "6i", 0.4925, 0.5075, 0.8233]], "relaxed_in": "r²SCAN", "starting_structure": "a measured one from the Crystallography Open Database"}, "ground_state": {"method": "r²SCAN", "program": "our DFT code", "energy_above_hull_meV_per_atom": 0, "magnetic_order": "none"}, "notes_on_the_results": {"notes": ["Aligned by the mean electrostatic potential, HSE06's valence-band top lies 0.71 eV below r²SCAN's, and its conduction-band bottom 0.29 eV above r²SCAN's, whose gap is 3.14 eV with the supercell's settings. These values leave out spin–orbit coupling, which narrows the ground state's gap by 0.08 eV. Unless it is said below, a deep level stays put while those edges move, so its depth changes by that edge's shift.", "At a charge of +1, it has 9 O at 2.88 to 3.05 Å, 1 Cs at 3.14 Å and 3 Se at 3.49 Å, and one Cs atom has moved 1.6 Å away from it. At a charge of −1, it has 12 O at 2.83 to 3.01 Å, 3 Ta at 3.24 to 3.30 Å and 1 Se at 3.44 Å, and one Se atom has moved 2.2 Å away from it.", "From its element at 0 K, whatever else that would form, it costs 2.89 eV less.", "The following capture's numbers are only for information, and aren't settled, since the energy of one of its two charges isn't. At a charge of −1 the defect can capture a hole from the valence-band top, which frees 2.89 eV. The atoms then move, by 5.5 amu^½ Å in mass-weighted distance, and give 1.19 eV to phonons, so the emission peaks at 1.70 eV. Of that relaxation, 0.43 eV is the correction for the cell's size, mostly for the ions' polarisation beyond it. The motion and its forces are only those within the cell. By the forces that set off that motion, the phonons' mean energy is 70 meV, and so the Huang–Rhys factor is 17. That makes the band 0.68 eV wide at half its height in the cold, and 0.72 eV at 300 K. The two states' parabolas cross 0.61 eV up, which is the classical barrier to capture without light. Any error in HSE06's gap passes into these energies. This capture is at the level (0/−1), 2.89 eV above the valence-band top and 1.26 eV below the conduction-band bottom. That isn't among the levels above, since the state at a charge of 0 misses being stable by 0.39 eV where it comes nearest. In that state, with one unpaired electron and 52% of the atoms' spin on one Se, it has 12 O at 2.81 to 2.95 Å, 4 Ta at 3.28 to 3.42 Å and 1 Se at 3.33 Å, and one Se atom has moved 2.0 Å away from it.", "At a charge of −1 the defect has more electrons than its kind usually holds. The extra electrons may be trapped on the host's atoms beside it, and no run shows whether they would be lower if trapped far away.", "A charge more negative than 0 would be unusual for this defect, and isn't counted. Whether a charge more negative than +1 is stable isn't known, since that turns on an energy that this method can't give.", "These numbers aren't settled, and are only for information. With the Fermi level at the valence-band top, the formation energy came out at 3.66 eV at a charge of 0 and 6.54 eV at −1. Counted from the valence-band top, the runs put the level (+1/−1) at 3.27 eV.", "Only its likeliest places were calculated, so a lower one may have been missed. At a charge of −1 it has pushed one Se so far that it may have taken that atom's site, and left that atom as the interstitial. The two may then cost less apart. Only the nearest neighbours are listed, so longer bonds may be left out. In such a compound of Ta, HSE06's gap may be too wide as well as too narrow, and the levels' depths err with it. The edges' error also passes into the formation energies of charged states, and of those with a shallow or localised carrier."], "on_the_method": {"known_error": "This sort of defect wasn't checked systematically, but donors' levels deeper than 0.1 eV were 0.4 eV from measured ones on average, and anion vacancies' 0.6 eV; formation energies were 0.5 eV off for Schottky and Frenkel pairs, nearly all in halides, and a like calculation of neutral oxygen vacancies was 0.8 eV off."}}, "run_times": {"this_property": ["Our DFT code, r²SCAN single point (18 atoms, 48 k-points): 10 s on 4 vCPUs (Intel Xeon).", "Our DFT code, HSE06 single point with band energies (18 atoms, 36 k-points, bands at 1 k-point): 47 s on 16 vCPUs (AMD EPYC).", "Our DFT code, r²SCAN single point with band energies (18 atoms, 81 k-points, bands at 4 k-points): 12 s on 4 vCPUs (Intel Xeon).", "Our DFT code, r²SCAN DFPT Γ-point phonons, permittivity and Born charges with their ground state (18 atoms, 48 k-points, further k-points of its own for the field's response): 40 s on 16 vCPUs (AMD EPYC).", "pydefect, finite-size charge corrections, 10 runs: 2 to 4 s each on 4 vCPUs (AMD EPYC), summing to 29 s.", "Its runs, timed or not, include those on the perfect crystal, and any on an element, but not those behind its hull of competing phases."]}}